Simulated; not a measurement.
{"material": "amorphous Si₄₇N₂₅H₁₉C₉ at 2.020 g/cm³", "nominal_atomic_percent": {"C": 9.0, "H": 19.0, "N": 25.0, "Si": 47.0}, "how_its_cells_were_made": "Learned potentials (NEPs) cooled 6 melts of about 114 atoms (starting temperature 3300 to 3900 K) at 7.1 to 8.6 K/ps, at the stated density. Of several coolings of each, the amorphous one of lowest energy was annealed by the learned potential PET-MAD. The amorphous ones were 3 from NEP89 and 3 from the NEP fitted to PBEsol. VASP, in r²SCAN+rVV10 without spin, then relaxed each glass's atoms at 0 K. Springs hindered gas molecules from forming while it was hot. The density is an input. So fast a quench leaves far more dangling bonds than a real film has, and the composition may really crystallise or unmix.", "cell": "Number 1 of 6. One cell's values scatter about the glass's.", "atoms_in_the_cell": {"C": 10, "H": 22, "N": 28, "Si": 53}, "structure": {"method": "A learned potential's quench, last relaxed in r²SCAN+rVV10 by our DFT code.", "cubic_cell_side_angstrom": 11.848, "positions_angstrom": {"C": [[10.47, 10.33, 6.78], [0.56, 7.96, 5.84], [1.04, 10.94, 2.12], [11.03, 1.97, 2.11], [4.54, 3.42, 2.28], [11.03, 8.55, 1.11], [7.89, 0.06, 11.8], [4.87, 0.51, 1.17], [3.3, 6.19, 3.18], [0.39, 0.94, 11.38]], "H": [[3.07, 9.81, 9.1], [10.79, 7.83, 10.29], [4.55, 7.57, 8.52], [1.95, 0.41, 4.5], [6.52, 8.33, 7.58], [9.15, 2.56, 5.23], [8.84, 7.65, 2.63], [10.65, 4.45, 3.23], [10.06, 7.01, 4.72], [0.73, 0.23, 6.27], [5.71, 5.94, 1.87], [10.03, 1.78, 9.65], [0.33, 8.86, 8.4], [5.86, 6.49, 4.1], [6.6, 10.0, 5.19], [9.81, 4.26, 1.01], [8.46, 2.8, 8.16], [8.53, 7.76, 8.76], [10.32, 7.63, 7.48], [2.93, 0.12, 7.65], [9.02, 6.81, 0.37], [4.91, 2.17, 8.65]], "N": [[10.4, 1.29, 7.12], [8.26, 0.13, 8.67], [8.19, 1.31, 2.67], [3.85, 5.08, 9.42], [7.15, 9.76, 9.8], [2.14, 8.16, 1.36], [5.49, 0.12, 10.23], [1.34, 3.99, 2.79], [0.85, 6.17, 0.31], [3.64, 5.5, 0.31], [2.5, 6.2, 7.65], [2.1, 1.79, 1.29], [0.35, 6.77, 3.13], [1.3, 5.17, 5.29], [2.79, 7.6, 10.44], [0.89, 9.7, 10.68], [10.45, 10.5, 10.83], [10.06, 11.18, 1.8], [3.22, 10.31, 11.68], [10.33, 0.35, 4.42], [2.92, 1.06, 10.09], [11.72, 2.75, 4.89], [10.88, 9.39, 3.88], [8.37, 9.38, 0.63], [2.03, 3.54, 10.89], [0.52, 11.77, 8.77], [5.78, 9.8, 0.19], [4.67, 2.85, 11.22]], "Si": [[10.4, 1.79, 5.44], [9.89, 2.8, 0.74], [11.53, 11.77, 7.28], [2.69, 2.82, 2.57], [1.26, 3.4, 5.73], [1.5, 6.47, 6.35], [2.03, 1.88, 11.37], [0.44, 7.27, 1.46], [11.31, 7.72, 4.33], [3.22, 4.51, 7.86], [7.76, 1.72, 0.95], [7.19, 11.47, 10.07], [2.88, 7.98, 3.02], [11.24, 10.0, 2.26], [8.62, 10.71, 7.39], [5.26, 2.87, 4.09], [3.61, 4.25, 10.94], [10.01, 10.53, 4.93], [4.09, 9.98, 3.41], [11.26, 8.96, 11.13], [4.38, 5.28, 1.88], [11.32, 8.69, 7.21], [0.61, 4.23, 9.96], [1.98, 8.95, 4.99], [3.11, 2.23, 4.82], [2.4, 6.72, 0.06], [6.93, 1.02, 3.88], [7.63, 8.88, 8.39], [6.68, 8.63, 11.08], [1.56, 5.52, 3.55], [7.05, 10.52, 1.09], [4.24, 8.7, 5.57], [4.49, 6.43, 4.68], [9.18, 1.52, 8.31], [4.58, 1.57, 9.98], [1.96, 10.92, 3.81], [11.19, 2.39, 10.74], [3.46, 6.75, 9.08], [9.34, 10.85, 0.24], [4.77, 11.14, 11.68], [5.61, 11.51, 2.6], [5.3, 2.27, 0.93], [9.83, 0.75, 2.79], [1.41, 3.05, 8.0], [4.46, 4.32, 5.74], [2.47, 9.94, 1.33], [0.61, 0.87, 1.39], [11.62, 3.32, 3.22], [7.7, 11.01, 5.24], [2.54, 9.33, 10.41], [0.12, 11.26, 10.39], [2.04, 0.87, 8.58], [9.23, 7.99, 1.24]]}}, "density": {"method": "It's an input.", "g_per_cm3": 2.02}, "pressure": {"method": "The static pressure at that density, in r²SCAN+rVV10 by our DFT code.", "known_error": "It was within 1.5 GPa of VASP's in 19 films. It depends on the quench, and isn't a prediction of a deposited film's stress.", "gpa": -2.0}, "thermal_conductivity": {"method": "Calculated by the harmonic theory of Allen and Feldman, in r²SCAN+rVV10 without spin, by our plane-wave PAW DFT code. That relaxed the cell's atoms again at its volume, to 0.003 eV/Å, and found its force constants by perturbation theory, at 500 eV and the k-point (¼, ¼, ¼). They were interpolated to 4×4×4 wavevectors, with the long-ranged forces of the Born charges. A mode's diffusivity sums its couplings to the others by the heat flux, and we gave that sum's delta function a Gaussian's standard deviation of 1.6 meV, which is four spacings of the lower half of the modes. The modes have Bose–Einstein statistics, and the structure is frozen at every temperature. Anharmonicity, the long free paths of sound waves, any electrons' heat and a film's interfaces are left out.", "known_error": "It failed its check, and can read far too low. For 17 films of silicon nitride, silicon and carbon at room temperature, it gave a median 0.7 of the measured value, and 0.4 to 1.0 for eight in ten. It told them apart no better than one constant does. Hydrogenated silicon came out at a third of the measured value, and a bulk diamond-like carbon at under a tenth. Three carbon films read 0.8 to 1.5 at room temperature, and 0.4 to 0.9 at 100 K.", "at_300_k_w_per_m_k": 0.619, "along_x_y_and_z_at_300_k_w_per_m_k": [0.534, 0.616, 0.707], "by_temperature_w_per_m_k": {"100 K": 0.278, "150 K": 0.407, "200 K": 0.501, "250 K": 0.569, "300 K": 0.619, "400 K": 0.686, "500 K": 0.726, "600 K": 0.751}}, "dielectric_response": {"method": "Perturbation theory in r²SCAN+rVV10 by our DFT code, on a shifted 2×2×2 mesh, with the ions' part from the harmonic modes at Γ. One soft mode can dominate that part in a cell.", "known_error": "These weren't checked against measurements, and defect levels in a quenched cell's gap can inflate them. In 16 cells the electronic constant was a median 7% above that of a method in VASP, and the static one 11%.", "electronic_dielectric_constant": 5.3, "static_dielectric_constant": 8.15, "mean_born_charges_e": {"C": -2.33, "H": -0.47, "N": -2.58, "Si": 2.0}}, "notes_on_the_results": {"remarks": ["The cells that count have small voids, as 2% of their volume lies over 2.5 Å from any atom."]}, "run_times": ["r²SCAN+rVV10 relaxation, perturbation theory with a field and Allen–Feldman sums in our DFT code (113 atoms): 799 s on 16 vCPUs (AMD EPYC)."]}